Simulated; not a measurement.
{"formula": "Ba6Sc2W3O18", "space_group": "R-3m", "property": "electronic permittivity and Born charges", "method": {"name": "HSE06 perturbation theory, with the ions held, on the structure from r²SCAN", "program": "dft", "known_error": "In our tests of HSE06 on 19 crystals without moments, the electronic permittivity was typically 2% from the measured one, and at worst 35% too low."}, "notes": ["The indices and the reflectance, at normal incidence, hold well below the gap and above the vibrations, and the polarisability is by Clausius and Mossotti's relation. A single permittivity is a mean over directions, and the single index and the reflectance follow from the mean electronic permittivity. The principal indices are listed lowest first, and the birefringence is their spread.", "Tensors have x along a and y in the plane of a and b, and a Born tensor is that of the atom at its site's listed position, with a row for each direction of the field. An element's sites are numbered in the structure's order.", "The structure's stability wasn't tested in HSE06.", "The values leave out spin–orbit coupling.", "The remaining notes are on the crystal's structure and ground state.", "In a wide-gap oxide of Ti, V, Nb, Ta, Mo or W, the gap in r²SCAN is typically 0 to 15% below the measured edge of absorption, by our tests."], "values": {"electronic_permittivity": 4.27, "refractive_index": 2.07, "principal_refractive_indices": [2.027, 2.087, 2.087], "birefringence": 0.06, "reflectance_below_the_gap": 0.121, "electronic_polarisability_Å3_per_formula_unit": 50.8, "electronic_permittivity_tensor": [[4.35, 0, 0], [0, 4.35, 0], [0, 0, 4.11]], "born_charges_e": [{"site": "Ba1", "mean": 2.74, "tensor": [[2.88, 0, 0], [0, 2.88, 0], [0, 0, 2.45]]}, {"site": "Ba2", "mean": 3.12, "tensor": [[3.0, 0, 0], [0, 3.0, 0], [0, 0, 3.35]]}, {"site": "Ba3", "mean": 2.69, "tensor": [[2.77, 0, 0], [0, 2.77, 0], [0, 0, 2.54]]}, {"site": "Sc", "mean": 4.76, "tensor": [[4.99, 0, 0], [0, 4.99, 0], [0, 0, 4.28]]}, {"site": "W1", "mean": 7.37, "tensor": [[7.58, 0, 0], [0, 7.58, 0], [0, 0, 6.95]]}, {"site": "W2", "mean": 6.69, "tensor": [[6.96, 0, 0], [0, 6.96, 0], [0, 0, 6.13]]}, {"site": "O1", "mean": -2.71, "tensor": [[-3.24, 0.79, 1.17], [0.79, -2.33, -0.67], [1.09, -0.63, -2.57]]}, {"site": "O2", "mean": -2.8, "tensor": [[-3.35, 0.81, 1.12], [0.81, -2.41, -0.65], [0.97, -0.56, -2.64]]}, {"site": "O3", "mean": -2.38, "tensor": [[-2.9, 0.75, 0.75], [0.75, -2.04, -0.44], [0.94, -0.54, -2.2]]}]}, "structure": {"cell": {"a": 5.783, "c": 42.247}, "sites": [["Ba", "6c", 0, 0, 0.0858], ["Ba", "6c", 0, 0, 0.1883], ["Ba", "6c", 0, 0, 0.3627], ["Sc", "6c", 0, 0, 0.2752], ["W", "3a", 0, 0, 0], ["W", "6c", 0, 0, 0.4477], ["O", "18h", 0.1581, 0.8419, 0.9738], ["O", "18h", 0.1593, 0.8407, 0.4169], ["O", "18h", 0.1588, 0.8412, 0.5309]], "relaxed_in": "r²SCAN", "starting_structure": "a guess, made by putting other elements into another crystal's structure, and relaxing or resizing it with learned potentials"}, "ground_state": {"method": "r²SCAN", "program": "dft", "energy_above_hull_meV_per_atom": 0, "magnetic_order": "none"}, "run_times": {"this_property": ["HSE06 single point (29 atoms, 16 k-points): 19 s on 16 vCPUs (AMD EPYC).", "HSE06 DFPT permittivity and Born charges with their ground state (29 atoms, 16 k-points, further k-points of its own for the field's response): 77 s on 32 vCPUs (AMD EPYC).", "Together these used 46 vCPU-minutes."]}}